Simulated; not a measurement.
{"formula": "WN2", "space_group": "Fd-3m", "property": "quasiparticle band gap", "method": {"name": "G₀W₀ from r²SCAN, without phonons or spin–orbit coupling, but for the values that name the coupling", "program": "dft", "known_error": "In our tests on nine chalcogenides, nitrides and silicides of early transition metals, G₀W₀ from r²SCAN missed the measured gap by 0.15 eV on average, and was usually too wide."}, "notes": ["For the gap with spin–orbit coupling, each band edge is moved as the coupling moves it in r²SCAN.", "The DFT code gives the quasiparticle levels, and our own scripts extrapolate them in plane waves and k-points and interpolate them onto a denser mesh of k-points."], "caution": "Some of these results are doubtful; see the notes after them.", "values": {"band_gap_eV": 1.45, "gap_type": "direct, or nearly so", "valence_top_at": "Γ", "conduction_bottom_at": "Γ", "least_direct_gap_eV": 1.45, "numerical_error_eV": 0.07, "quasiparticle_weight_at_valence_top": 0.7, "quasiparticle_weight_at_conduction_bottom": 0.74, "gap_between_the_same_states_in_r²SCAN_eV": 0.96, "gap_between_the_same_states_with_bare_exchange_eV": 7.2, "band_gap_with_spin_orbit_eV": 1.4, "least_direct_gap_with_spin_orbit_eV": 1.4}, "structure": {"origin_choice": 2, "cell": {"a": 8.504}, "sites": [["W", "8a", 0.125, 0.125, 0.125], ["N", "16c", 0, 0, 0]], "relaxed_in": "r²SCAN", "starting_structure": "a calculated one from the Materials Project"}, "ground_state": {"method": "r²SCAN", "program": "dft", "energy_above_hull_meV_per_atom": 166, "band_gap_eV": 0.96, "band_gap_with_spin_orbit_eV": 0.91, "magnetic_order": "none"}, "notes_on_the_results": {"notes": ["Other k-points, in another valley or along a flat band, lie so near an edge in energy that whether the gap is direct is too close to tell. Taken at face value, the valence band is about as high at L as at Γ.", "On 128 k-points, with the screening and the empty bands cut off at 100 eV, G₀W₀'s gap is an unconverged 1.29 eV. Extrapolating the mesh, from 64 and 128 points, changes that by +0.06 eV. Extrapolating the basis, by runs with harder PAW files and cutoffs of up to 260 eV on a coarser mesh, and by a remainder that is fitted to higher cutoffs in small cells, changes it by +0.10 eV. The numerical error is about ±0.07 eV, mostly from the k-mesh.", "The remaining notes are on the crystal's structure and ground state.", "The crystal's relaxation moved far from the starting structure.", "The crystal's relaxation began in space group I-42d with 6 atoms in the primitive cell, and ended within 0.03 Å of the higher symmetry of space group Fd-3m.", "Another structure of this formula, one from the Materials Project in space group P6_3/mmc, lies 59 meV per atom below the crystal."]}, "run_times": {"this_property": ["G₀W₀@r²SCAN quasiparticle energies with their ground state, 5 runs (6 atoms): from 6 s (4 k-points, 373 bands, 100 eV screening cutoff) to 38 s (4 k-points, 1,501 bands, 260 eV screening cutoff) on 4 vCPUs (AMD EPYC), summing to 1.7 min.", "G₀W₀@r²SCAN quasiparticle energies with their ground state (6 atoms, 128 k-points, 373 bands, 100 eV screening cutoff): 26 s on 16 vCPUs (AMD EPYC).", "r²SCAN single point with band energies, 2 runs (6 atoms, 5×5×5 k-mesh): 6 s (bands at 1 k-point) and 7 s (bands at 19 k-points) on 4 vCPUs (AMD EPYC).", "r²SCAN+SOC single point with band energies (6 atoms, 5×5×5 k-mesh, with a search for the band edges over many further k-points): 7 s on 16 vCPUs (AMD EPYC).", "Together these used 16 vCPU-minutes."]}}